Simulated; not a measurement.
{"formula": "RbSnSb", "space_group": "R3m", "property": "Mössbauer parameters", "of": {"nucleus": "119Sn"}, "method": {"name": "r²SCAN+rVV10", "program": "dft", "known_error": "In our tests its isomer shifts missed 27 measured ones by 0.12 mm/s on average, and its splittings were typically a quarter off, and too large for tin(II)."}, "notes": ["The parameters are for atoms at rest. Velocities are for the γ ray of 23.87 keV. The splitting has the sign of eQVzz, for the excited level's tabulated quadrupole moment Q of −132 mb (Stone, IAEA, INDC(NDS)-0833, 2021).", "The isomer shift is against CaSnO₃ or SnO₂, from the density at the nucleus by a straight line that is fitted to the measured shifts of 27 sites. How well it ranks similar crystals hasn't been tested.", "Spin–orbit coupling is left out, which can move the gradients at and beside Sn and Sb. In our tests it moved some heavy elements' by next to nothing, and Bi's in Bi₂Se₃ by over half.", "The remaining notes are on the crystal's structure and ground state.", "Without spin–orbit coupling, a narrow gap in r²SCAN+rVV10 of a compound of Sb, Te, Hg or Tl can be too wide as well as too narrow.", "With spin–orbit coupling a gap in r²SCAN+rVV10 is usually too narrow, so it needn't be nearer the real one than the gap without."], "values": {"sites": {"Sn": {"isomer_shift_mm_per_s": 2.39, "quadrupole_splitting_mm_per_s": 1.28, "Vzz_1e21_V_per_m2": -15.5, "asymmetry": 0, "Vzz_axis": "along c"}}}, "structure": {"cell": {"a": 4.394, "c": 20.647}, "sites": [["Rb", "3a", 0, 0, 0], ["Sn", "3a", 0, 0, 0.1996], ["Sb", "3a", 0, 0, 0.7974]], "relaxed_in": "r²SCAN+rVV10", "starting_structure": "a calculated one from the Alexandria database"}, "ground_state": {"method": "r²SCAN+rVV10", "program": "dft", "energy_above_hull_meV_per_atom": 0, "magnetic_order": "none"}, "notes_on_the_results": {"notes": ["By Löwdin's projections, Sn's valence shell holds 1.63 s and 2.65 p electrons, of which the p orbital along the axis of Vzz holds 1.11 electrons, and the two across it 0.77 each on average. These counts move charge from anions to cations, so they compare only between sites with like neighbours, and to about 0.03 electron. In our tests such counts followed large changes of a gradient, but not always those of about 10%. In a few test crystals an s electron was worth about +3.6 mm/s of shift, and a p electron −0.4."]}, "run_times": {"this_property": ["r²SCAN+rVV10 single point with electric field gradients (3 atoms, 392 k-points): 15 s on 4 vCPUs (Intel Xeon).", "r²SCAN+rVV10 single point (3 atoms, 392 k-points): 15 s on 4 vCPUs (Intel Xeon).", "Together these used 2.0 vCPU-minutes."]}}